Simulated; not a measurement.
{"formula": "Ag7PS6", "space_group": "P2_13", "property": "point defect", "of": {"defect": "interstitial S"}, "method": {"name": "HSE06 supercell at one k-point, with the atoms held where r²SCAN left them after a search in PBEsol, and corrected for its size", "program": "VASP 6.6.1, with our DFT code for the band gap and the permittivities, and pydefect 0.10.1 for the correction"}, "notes": ["Each charge's spin was chosen at a k-point that splits degenerate levels, and in PBEsol unless another came close there, so a higher one may be the true one. Only its likeliest places were calculated, so a lower one may have been missed. Only the nearest neighbours are listed, so longer bonds may be left out.", "The remaining notes are on the crystal's structure and ground state.", "r²SCAN puts Cu's and Ag's filled d levels too high, so such a compound's gap is typically 0.6 to 1.1 eV too narrow, and can close."], "caution": "Some of these results are doubtful; see the notes after them.", "structure": {"cell": {"a": 10.433}, "sites": [["Ag", "4a", 0.0983, 0.0983, 0.0983], ["Ag", "12b", 0.016, 0.3499, 0.3226], ["Ag", "12b", 0.0265, 0.762, 0.7608], ["P", "4a", 0.4982, 0.4982, 0.4982], ["S", "4a", 0.2317, 0.2317, 0.2317], ["S", "4a", 0.6132, 0.6132, 0.6132], ["S", "4a", 0.9655, 0.9655, 0.9655], ["S", "12b", 0.1065, 0.6219, 0.1153]], "relaxed_in": "r²SCAN", "starting_structure": "a calculated one from the Materials Project"}, "values": {"host_band_gap_eV": 1.97, "stable_charges": [2, 1, 0], "transition_levels": [{"charges": "+2/+1", "above_valence_band_eV": 0.21, "below_conduction_band_eV": 1.75}, {"charges": "+1/0", "above_valence_band_eV": 0.61, "below_conduction_band_eV": 1.36}]}, "ground_state": {"method": "r²SCAN", "program": "our DFT code", "energy_above_hull_meV_per_atom": 0, "magnetic_order": "none"}, "notes_on_the_results": {"notes": ["Charges from +4 to −2 were calculated, in a supercell of 56 atoms whose images lie 10.4 Å apart. There, at one mean-value k-point, away from Γ, VASP relaxed 24 defect structures with PBEsol, and then, with r²SCAN, the best at each charge that the defect held. A relaxation stops, often at its first step in the second functional, once it is predicted to gain under 4 meV more in the first or 8 meV in the second, and that gain is counted. One that runs out of steps may have up to 50 meV left. The size correction (after Kumagai and Oba) uses a static permittivity of 15.8.", "VASP then ran HSE06 on four of the defect's structures and on the perfect cell, with the atoms held. Those are the states that were stable in r²SCAN or might become so, and the hybrid hasn't tested any other charge. The valence-band top is the perfect cell's highest level, moved by r²SCAN's step from its k-point to the true top, and the gap of 2.0 eV is HSE06's by our DFT code.", "As the Fermi level rises through the gap, the defect's charge goes from +2 to +1, then 0. (+2/+1) lies 0.21 eV above the valence-band top and 1.75 eV below the conduction-band bottom. (+1/0) lies 0.61 eV above the valence-band top and 1.36 eV below the conduction-band bottom. No negative state was found to be stable in the gap (though the crossing (0/−2) lies only 0.10 eV inside the conduction band).", "Counting from the valence-band top, the study from r²SCAN's energies, in the same gap, has (+2/+1) at 0.53 eV; (+1/0) at 0.83 eV; (0/−2) unsettled at 1.91 eV. Not all of that study's levels are settled.", "At a charge of 0, it has 1 S at 2.06 Å and 1 Ag at 2.35 Å, and one S atom has moved 1.0 Å away from it. At a charge of +1, with one unpaired electron and 60% of the atoms' spin on two S and one Ag, it has 1 S at 2.07 Å and 1 Ag at 2.44 Å, and one Ag atom has moved 1.2 Å away from it. At a charge of +2, with two unpaired electrons and 45% of the atoms' spin on two S, it has 1 S at 2.03 Å and 1 Ag at 2.47 Å, and one Ag atom has moved 1.1 Å away from it.", "At a charge of +2, HSE06 leaves a force of 0.9 eV/Å, net of any in the perfect cell, on an atom, so that state might gain up to some tenths of an eV by relaxing.", "At a charge of +4 at least one starting structure didn't settle, or rearranged the whole cell, and is left out. That near the valence-band top, and at so high a charge, (+2/+1) may not lie in the gap at all, given the error of the correction for the cell's size."], "on_the_method": {"known_error": "This sort of defect wasn't checked systematically, but donors' levels deeper than 0.1 eV were 0.3 eV from measured ones on average, and anion vacancies' 0.5 eV."}}, "run_times": {"this_property": ["Our DFT code, r²SCAN single point (56 atoms, 3×3×3 k-mesh): 22 s on 16 vCPUs (AMD EPYC).", "Our DFT code, HSE06 single point with band energies (56 atoms, 4 k-points, bands at 2 k-points): 5.5 min on 32 vCPUs (AMD EPYC).", "Our DFT code, r²SCAN single point with band energies (56 atoms, 3×3×3 k-mesh, bands at 4 k-points): 27 s on 16 vCPUs (AMD EPYC).", "Our DFT code, r²SCAN DFPT Γ-point phonons, permittivity and Born charges with their ground state (56 atoms, 3×3×3 k-mesh, further k-points of its own for the field's response): 13 min on 16 vCPUs (AMD EPYC).", "Our DFT code, r²SCAN DFPT Γ-point phonons with their ground state (56 atoms, 5×5×5 k-mesh): 32 min on 16 vCPUs (AMD EPYC).", "pydefect, finite-size charge corrections, 35 runs: 2 to 5 s each on 4 vCPUs, summing to 93 s.", "Its runs, timed or not, include those on the perfect crystal, and the semilocal search for the defect's structures."]}}